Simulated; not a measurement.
{"formula": "Mg4Pt15Sb", "space_group": "P4/mmm", "property": "relaxed structure and formation energy", "method": {"name": "r²SCAN", "program": "our DFT code", "known_error": "On alloys and other crystals with few anions or none in our tests, it missed measured formation enthalpies by 0.05 eV per atom and volumes by 1.5% on average. Its competing phases and elements may have used any of our builds. Put on one zero, their energies agreed within 0.13 meV per atom in nine of ten, but about one magnetic run in fifty ended in another state."}, "notes": ["A learned potential took the relaxation's first steps, and DFT finished it. No distortion of lower symmetry was looked for, except any that an order of spins or orbitals brings, so the crystal may be unstable against one.", "The values with spin–orbit coupling rest on a further run, with no atom moved. All the others leave it out. In our tests on six compounds, our DFT code and VASP differed by 0.01 eV per atom on average in the coupling's effect on the formation energy.", "The hull is built from a list of measured and predicted phases of these elements, in the same method. Most of those were relaxed by a learned potential and then loosely by DFT, which in a few left the potential's cell as it was.", "In our tests the cohesive energies of 22 transition metals missed by 0.4 eV per atom on average, and a compound carries its elements' errors in proportion.", "The states at the Fermi level are averaged over about 0.1 eV.", "A label such as Mg1 counts that element's sites, in the structure's order.", "The formation energy is relative to hcp Mg, fcc Pt and rhombohedral Sb.", "Our list of phases has no other structure of this formula, so none was compared."], "values": {"formation_energy_eV_per_atom": -0.55, "energy_above_hull_meV_per_atom": 16, "cohesive_energy_eV_per_atom": 5.28, "band_gap_eV": 0.0, "states_at_fermi_level_per_eV_per_atom": 0.76, "unenhanced_sommerfeld_coefficient_mJ_per_K2_per_mol_of_atoms": 1.8, "density_g_per_cm3": 16.93, "volume_Å3_per_atom": 15.43, "magnetic_order": "none", "formation_energy_with_spin_orbit_eV_per_atom": -0.517, "band_gap_with_spin_orbit_eV": 0.0, "states_at_fermi_level_with_spin_orbit_per_eV_per_atom": 0.81, "dimensions_of_bonding": 3, "is_polar": false, "nearest_neighbours_Å": {"Mg–Pt": 2.76, "Pt–Pt": 2.77, "Pt–Sb": 2.79}, "neighbours": {"Mg1 and Mg2": "12 Pt at 2.76 to 2.79 Å [cuboctahedron]", "Pt1": "4 Sb at 2.79 Å and 8 Pt at 2.88 Å [cuboctahedron]", "Pt2, Pt3, Pt4 and Pt6": "8 Pt at 2.77 to 2.79 Å and 4 Mg at 2.76 to 2.79 Å [cuboctahedron]", "Pt5": "8 Pt (2 at 2.77, 4 at 2.79 and 2 at 2.88 Å), 2 Mg at 2.79 Å and 2 Sb at 2.88 Å [cuboctahedron]", "Sb": "12 Pt (4 at 2.79 and 8 at 2.88 Å) [cuboctahedron]"}, "shortest_distances_of_other_pairs_Å": {"Mg–Mg": 3.88, "Sb–Sb": 3.94}, "lowest_mixture_of_other_formulas": [{"formula": "MgPt3", "space_group": "Pm-3m", "share_of_atoms": 0.55, "formation_energy_eV_per_atom": -0.625, "structure_is_from": "the Materials Project"}, {"formula": "MgPt5Sb", "space_group": "P4/mmm", "share_of_atoms": 0.35, "formation_energy_eV_per_atom": -0.535, "structure_is_by_analogy": true}, {"formula": "MgPt7", "space_group": "Fm-3m", "share_of_atoms": 0.1, "formation_energy_eV_per_atom": -0.348, "structure_is_from": "the Materials Project"}], "energy_above_that_mixture_meV_per_atom": 16}, "structure": {"cell": {"a": 3.945, "c": 19.829}, "sites": [["Mg", "2g", 0, 0, 0.2056], ["Mg", "2g", 0, 0, 0.4013], ["Pt", "1c", 0.5, 0.5, 0], ["Pt", "2e", 0, 0.5, 0.5], ["Pt", "2h", 0.5, 0.5, 0.2041], ["Pt", "2h", 0.5, 0.5, 0.4013], ["Pt", "4i", 0, 0.5, 0.1058], ["Pt", "4i", 0, 0.5, 0.303], ["Sb", "1a", 0, 0, 0]], "relaxed_in": "r²SCAN", "before_relaxation": {"source": "a calculated one from the Alexandria database", "space_group": "P4/mmm", "cell": {"a": 3.971, "c": 20.078}, "sites": [["Mg", "2g", 0, 0, 0.2054], ["Mg", "2g", 0, 0, 0.4011], ["Pt", "1c", 0.5, 0.5, 0], ["Pt", "2e", 0, 0.5, 0.5], ["Pt", "2h", 0.5, 0.5, 0.2039], ["Pt", "2h", 0.5, 0.5, 0.4014], ["Pt", "4i", 0, 0.5, 0.1057], ["Pt", "4i", 0, 0.5, 0.3029], ["Sb", "1a", 0, 0, 0]]}}, "notes_on_the_results": {"notes": ["The relaxed crystal is itself among the listed phases, one from Alexandria.", "No lower state came from starting with parallel or opposed spins."]}, "run_times": {"relaxation_and_ground_state": ["The learned potential PET-MAD, first guess at the structure, which DFT may not use (20 atoms): 12 s on 4 vCPUs (Intel Xeon).", "Our DFT code, r²SCAN single point, 11 runs (20 atoms): from 40 s (100 k-points, light settings) to 58 s (100 k-points, spin-polarised, light settings) on 4 vCPUs (Intel Xeon), summing to 9.6 min.", "Our DFT code, r²SCAN single point, 3 runs (20 atoms): from 19 s (676 k-points) to 45 s (100 k-points, spin-polarised, light settings) on 16 vCPUs, summing to 84 s.", "Our DFT code, r²SCAN relaxation, 2 runs (20 atoms): 14 s (128 k-points, 5 steps) and 37 s (676 k-points, 4 steps) on 16 vCPUs.", "Our DFT code, r²SCAN single point with band energies (20 atoms, 144 k-points, bands at 96 k-points): 15 s on 16 vCPUs (AMD EPYC).", "Our DFT code, r²SCAN single point with density of states (20 atoms, 98 k-points, 784-point k-mesh for the density of states): 26 s on 16 vCPUs (Intel Xeon).", "Our DFT code, r²SCAN+SOC single point with density of states (20 atoms, 98 k-points, 784-point k-mesh for the density of states): 2.7 min on 16 vCPUs (Intel Xeon).", "Together these used 2.1 vCPU-hours."]}}